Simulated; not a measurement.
{"formula": "Ge5Te4Se", "space_group": "C2/m", "property": "Seebeck coefficient against doping and temperature", "of": {"carriers": "holes"}, "method": {"name": "Boltzmann equation at a constant relaxation time, on HSE06's bands with spin–orbit coupling, as our own script fitted them to its levels and r²SCAN's", "program": "The DFT code and BoltzTraP2 26.3.1", "known_error": "In our tests on five undoped semimetals at 300 K, it had the wrong sign in two, and missed the measured coefficients by 8 to 79 μV/K, while it gave another, Fe₂VAl, a false gap of about 1 eV. In later tests with the DFT code on ScAs and WSi₂, whose bands overlap by over 1 eV, it had the right signs, and missed their small coefficients by up to 7 μV/K. In our tests on 16 doped crystals with gaps under 1 eV in r²SCAN, it missed 66 measured coefficients by 20 μV/K in the median, and nine in ten by under 70. Our checks add no k-points between the lines that a note describes, so a value can occasionally be off by several times what they show, above all where many bands cross near an edge, as in a supercell."}, "notes": ["The undoped values hang on the gap, and the coefficient above all on the assumption that electrons and holes have the same relaxation time. At 300 K they hold only for a perfect crystal, since a real one's defects can outnumber so few carriers.", "Each mass is that of one parabolic band with as many holes and the same conductivity or Seebeck coefficient. Those are of the holes alone, and count the undoped crystal's own among them.", "The values without an axis are for grains of all orientations side by side. In so low a symmetry the axes are the conductivity's principal ones, which are found anew at each doping and temperature.", "While one sign of carrier conducts, the coefficient depends on how the relaxation time changes with energy, and not on its length. The second set of values has scattering in proportion to the density of states, which in doped crystals missed measurements by more, nearly always falling short, and sometimes had the wrong sign.", "The highest power factor is sought among the dopings of 10¹⁷ to 10²¹ per cm³ that give the coefficient the carriers' own sign, and leave the Fermi level within 0.5 eV of the gap.", "Doping only moves the Fermi level in the static crystal's bands, which is crude at 10²¹ per cm³. Phonon drag and polarons are left out, and whether the crystal can be so doped or so heated isn't calculated.", "The remaining notes are on the crystal's structure and ground state.", "With spin–orbit coupling a gap in r²SCAN+rVV10 is usually too narrow, so it needn't be nearer the real one than the gap without."], "caution": "The crystal's structure or ground state is in some doubt; see the notes after the results.", "structure": {"cell": {"a": 13.752, "b": 4.152, "c": 10.154, "beta": 119.47}, "sites": [["Ge", "2a", 0, 0, 0], ["Ge", "4i", 0.1961, 0, 0.7915], ["Ge", "4i", 0.4053, 0, 0.5943], ["Te", "4i", 0.1962, 0, 0.3038], ["Te", "4i", 0.3963, 0, 0.0964], ["Se", "2c", 0, 0, 0.5]], "relaxed_in": "r²SCAN+rVV10", "starting_structure": "a calculated one from the Alexandria database"}, "values": {"net_doping_per_cm3": [1e+18, 1e+19, 1e+20, 1e+21], "seebeck_coefficient_microvolt_per_K": {"300 K": [null, null, 84, 36], "600 K": [285, 257, 161, 70], "900 K": [111, 238, 220, 100]}, "seebeck_coefficient_with_scattering_by_density_of_states_microvolt_per_K": {"300 K": [141, null, -18, null], "600 K": [null, null, null, null], "900 K": [null, null, null, 7]}, "seebeck_coefficient_by_axis_microvolt_per_K": {"best conducting": {"300 K": [244, 126, 73, 29], "600 K": [295, 249, 143, 59], "900 K": [129, 236, 201, 88]}, "second": {"300 K": [null, null, 97, 37], "600 K": [null, null, 175, 74], "900 K": [null, 246, 234, 105]}, "third": {"300 K": [null, null, 90, null], "600 K": [null, null, 173, null], "900 K": [null, 232, 234, null]}}, "conductivity_over_relaxation_time_1e18_per_ohm_m_s": {"300 K": [null, 5.3, 31, 180], "600 K": [null, 4.0, 28, 170], "900 K": [3.2, 4.4, 24, 150]}, "conductivity_over_relaxation_time_by_axis_1e18_per_ohm_m_s": {"best conducting": {"300 K": [0.97, 7.3, 43, 190], "600 K": [0.94, 5.5, 37, 180], "900 K": [3.9, 5.5, 29, 160]}, "second": {"300 K": [null, null, 28, 190], "600 K": [null, null, 26, 170], "900 K": [2.9, 4.0, 23, 160]}, "third": {"300 K": [null, null, 23, null], "600 K": [null, 3.2, 22, null], "900 K": [2.7, 3.6, 20, null]}}, "undoped_seebeck_coefficient_microvolt_per_K": {"300 K": null, "600 K": 136, "900 K": 88}, "undoped_seebeck_coefficient_with_scattering_by_density_of_states_microvolt_per_K": {"300 K": null, "600 K": null, "900 K": null}, "undoped_seebeck_coefficient_by_axis_microvolt_per_K": {"best conducting": {"300 K": null, "600 K": 170, "900 K": 108}, "second": {"300 K": null, "600 K": null, "900 K": null}, "third": {"300 K": null, "600 K": null, "900 K": null}}, "undoped_conductivity_over_relaxation_time_1e18_per_ohm_m_s": {"300 K": null, "600 K": null, "900 K": 3.1}, "undoped_conductivity_over_relaxation_time_by_axis_1e18_per_ohm_m_s": {"best conducting": {"300 K": null, "600 K": 0.63, "900 K": 3.8}, "second": {"300 K": null, "600 K": null, "900 K": 2.8}, "third": {"300 K": null, "600 K": null, "900 K": 2.6}}, "undoped_carriers_of_each_sign_per_cm3": {"300 K": 6800000000000000.0, "600 K": 7.6e+17, "900 K": 7.1e+18}, "fermi_level_below_the_valence_band_top_eV": {"300 K": [0.01, 0.1, 0.25, 0.45], "600 K": [-0.07, 0.05, 0.21, 0.43], "900 K": [-0.08, -0.03, 0.15, 0.41]}, "conductivity_mass_in_electron_masses": {"300 K": [null, 0.053, 0.09, 0.15], "600 K": [null, 0.071, 0.1, 0.17], "900 K": [0.097, 0.1, 0.12, 0.18]}, "seebeck_mass_in_electron_masses": {"300 K": [null, null, 0.63, 1.2], "600 K": [null, 0.37, 0.73, 1.2], "900 K": [0.6, 0.63, 0.84, 1.2]}, "highest_power_factor_over_relaxation_time_1e10_W_per_m_K2_s": {"300 K": null, "600 K": null, "900 K": 170}, "doping_at_that_power_factor_per_cm3": {"300 K": null, "600 K": null, "900 K": 5e+20}, "seebeck_coefficient_at_that_power_factor_microvolt_per_K": {"300 K": null, "600 K": null, "900 K": 135}, "with_a_coefficient_of_at_least_100_microvolt_per_K": {"highest_power_factor_over_relaxation_time_1e10_W_per_m_K2_s": {"300 K": null}, "doping_at_that_power_factor_per_cm3": {"300 K": null}, "seebeck_coefficient_at_that_power_factor_microvolt_per_K": {"300 K": null}}, "gap_of_these_bands_eV": 0.27}, "ground_state": {"method": "r²SCAN+rVV10", "program": "dft", "energy_above_hull_meV_per_atom": 61, "magnetic_order": "none"}, "notes_on_the_results": {"notes": ["The bands are r²SCAN's, corrected by a fit to HSE06's own levels at 53 k-points. Near the edges the fit misses a point that is left out of it by about 10 meV, on average.", "The bands have a gap of 0.27 eV, against a gap of 0.01 eV in r²SCAN with spin–orbit coupling. HSE06 was made self-consistent on a thin k-mesh, which can widen a narrow gap by about 0.05 eV.", "Within 0.3 eV of their top, the valence bands have maxima at the zone-boundary point k = (1, 0, −0.5) (one valley), at the zone-boundary point k = (0, 0, 0.5) (one valley, 0.01 eV lower), at the zone-boundary point k = (0.5, 0.5, −0.5) (2 valleys, 0.05 eV lower), at a point near k = (0.96, 0.19, 0) (2 valleys, 0.22 eV lower) and further off at other points. Here k is in the reciprocal axes of the conventional cell. Valleys with a barrier of under 15 meV between them count as one. Where two bands cross, the interpolation can make the crossing look like a valley.", "The sums count the calculated bands' states within 1.2 eV of the band edges, with BoltzTraP2's limit on the Fermi function's argument (fd._FD_XMAX) set to 60. For the second set, our script finds the mean squared velocity at each energy in bins of 0.005 meV, on up to eight randomly shifted k-meshes.", "BoltzTraP2 interpolated the bands from 3,357 k-points that symmetry leaves distinct, and misses further points near the edges by about 3 meV. The crystal's lattice planes lie up to 8.8 Å apart, so each k-point near a band edge was put on a line of 12 across the zone, at right angles to those planes. As a check, the sums were repeated with lines of half as many, and with a Fourier series that is smoother from one line to the next, and on a coarser mesh of the interpolated bands, each time with other random shifts. That changes the given tables of Seebeck coefficients and conductivities by 5% or less, with a coefficient's size taken as at least 86 μV/K and at most 500. Any that it changes by over 5%, or doesn't give, is null, as is an axis's coefficient wherever its conductivity is. So is any mass or power factor that rests on one, or itself changes by over 10%, or whose best doping isn't settled.", "The undoped crystal's own electrons and holes change the coefficient by 10 μV/K or more up to 10¹⁸ per cm³ at 600 K and up to 10¹⁹ at 900 K, and the second set's often at heavier doping and lower temperature too. Those values hang on the gap, and on giving electrons and holes the same relaxation time.", "The remaining notes are on the crystal's structure and ground state.", "In r²SCAN+rVV10, a gap as narrow as this crystal's is often half the real one, or less."]}, "run_times": {"this_property": ["r²SCAN single point, 2 runs (10 atoms): 10 s (48 k-points) and 17 s (144 k-points) on 4 vCPUs (AMD EPYC).", "r²SCAN single point with band energies (10 atoms, 108 k-points, bands at 157 k-points): 16 s on 16 vCPUs (AMD EPYC).", "r²SCAN single point with band energies, 2 runs (10 atoms, 108 k-points): 16 s (bands at 15 k-points) and 22 s (bands at 47 k-points) on 4 vCPUs (AMD EPYC).", "r²SCAN+SOC single point with band energies, 14 runs (10 atoms, 108 k-points): from 8 s (bands at 4 k-points) to 65 s (bands at 88 k-points) on 16 vCPUs, summing to 7.2 min.", "Gaussian-process model of a hybrid's correction to the bands, 4 runs: 2 to 4 s each on 4 vCPUs (AMD EPYC), summing to 12 s.", "HSE06+SOC single point with band energies, 4 runs (10 atoms, 24 k-points, light settings): from 99 s to 2.7 min (both of those: bands at 12 k-points) on 32 vCPUs (Intel Xeon), summing to 8.9 min.", "r²SCAN+SOC single point with band energies, 27 runs (10 atoms, 108 k-points): from 38 s to 3.5 min (both of those: bands at 96 k-points) on 16 vCPUs (Intel Xeon), summing to 36 min.", "BoltzTraP2, band interpolation and Boltzmann transport, 2 runs (10 atoms, 11 bands, 3,357 irreducible k-points): 2.4 to 3.4 min each on 16 vCPUs (AMD EPYC).", "BoltzTraP2, band interpolation and Boltzmann transport, 2 runs (10 atoms, 11 bands): 66 s (3,357 irreducible k-points) and 92 s (2,466 irreducible k-points) on 4 vCPUs (Intel Xeon).", "BoltzTraP2, band interpolation and search for valleys (10 atoms, 11 bands, 770 irreducible k-points): 32 s on 4 vCPUs (AMD EPYC).", "Together these used 18 vCPU-hours."]}}